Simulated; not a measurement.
{"material": "amorphous Si₀.₇Y₀.₃O₁.₈₅ on 4H-SiC", "family": "amorphous insulators on GaN and silicon carbide", "design": {"channel": "4H-SiC", "host": "Si", "guest": "Y", "share": 0.3, "nitrogen": 0}, "what": "one periodic stack of amorphous Si₀.₇Y₀.₃O₁.₈₅ and 4H-SiC(0001), with two interfaces", "formula": "Y10C120H24O75Si144", "method": "Quenched from the melt with the learned potential PET-MAD, and partly relaxed in r²SCAN with the channel's inner planes held. The barriers use this stack's line-up, HSE06 edges for the channel, and dielectric-dependent PBE0 edges for the vibrating glass. The channel is two mirrored halves, whose backs are capped with hydrogen and face each other across a gap.", "check_against_measurements": {"summary": "Barriers for holes were compared with 18 photoemission values from three groups, mostly of simple oxides on GaN. A change of insulator within one group's values was 0.63 eV off, against 1.03 eV for predicting no change, but among the metal oxides alone it was hardly better than predicting no change. Barriers for electrons failed the same check (1.6 eV off, no better than no change), and oxynitrides, the interface's own dipole and the other properties are unchecked.", "properties": {"barrier for holes": {"bar": "missed, with an error in a change of 0.63 eV, where 0.5 was allowed and predicting no change gives 1.03", "least_change_taken_as_resolved": "0.65 eV"}}, "failed": {"barrier for electrons": "an error in a change of 1.63 eV, against a bar of 0.50 and 1.60 for predicting no change"}}, "known_limit": "Against 12 measured cases on GaN and SiC, ten of this method's conduction edges were within about 0.8 eV, as often high as low. MgO's was about 3 eV too low, and that of an oxide of Al and Ti 1.5 eV too high. So a change in the barrier for electrons between insulators was no better than predicting none.", "caveats": ["By our own rule, a cell is partly crystallised if its cations' strongest Bragg peak is over half a perfect crystal's. Glassy ones have 0.15 to 0.4 of it, and some lie between.", "The hybrid's gaps of these glasses can miss those of real films by about 2 eV either way. Silica's is 9.9 eV against a measured 8.9 (Afanas'ev and Stesmans, 2000), and MgO's barriers on GaN are 2.3 eV for holes and 0.1 for electrons, against a measured 1.2 and 2.8 (Supardan and colleagues, 2019)."], "against_photoemission": "This very pair wasn't compared. In the check's SiO₂ on 4H-SiC, the insulator's conduction edge over the channel's valence edge is 0.13 eV above one group's measured value, and the barrier for holes is 0.88 eV above one group's measured value. This design may miss by another amount.", "quench_ps": 13.8, "partly_crystallised": false, "strongest_bragg_peak_of_the_cations": 0.238, "barriers_ev": {"electrons": 2.136, "holes": 2.539}, "r2scan_gap_at_one_k_point_ev": 2.883, "largest_force_left_ev_angstrom": 0.135, "structure_from_learned_potential": {"lattice_angstrom": [[9.228, 5.328, 0.0], [-9.228, 5.328, 0.0], [0.0, 0.0, 45.062]], "sites_fractional": [["Si", 0.9996, 0.5016, 0.6055], ["Si", 0.1648, 0.8318, 0.6057], ["Si", 0.0008, 0.0034, 0.6084], ["Si", 0.1654, 0.3365, 0.6088], ["Si", 0.3338, 0.6667, 0.6077], ["Si", 0.3344, 0.1669, 0.6087], ["Si", 0.5087, 0.502, 0.6096], ["Si", 0.6665, 0.8331, 0.6112], ["Si", 0.4908, 0.9904, 0.6095], ["Si", 0.6671, 0.3339, 0.608], ["Si", 0.8344, 0.6665, 0.6067], ["Si", 0.8349, 0.1695, 0.6086], ["C", 0.1675, 0.6663, 0.5927], ["C", 0.3318, 0.0, 0.5938], ["C", 0.1683, 0.1704, 0.5951], ["C", 0.3375, 0.5, 0.5964], ["C", 0.5007, 0.8319, 0.5944], ["C", 0.5007, 0.3335, 0.5944], ["C", 0.6685, 0.6688, 0.5944], ["C", 0.8324, 0.0011, 0.5954], ["C", 0.6623, 0.1625, 0.5966], ["C", 0.8326, 0.4994, 0.5928], ["C", 0.9993, 0.8349, 0.5942], ["C", 0.0003, 0.334, 0.593], ["Si", 0.1671, 0.6666, 0.5515], ["Si", 0.3335, 0.0003, 0.5521], ["Si", 0.1669, 0.1676, 0.5527], ["Si", 0.3345, 0.4999, 0.5529], ["Si", 0.5005, 0.8333, 0.5526], ["Si", 0.5001, 0.3336, 0.5525], ["Si", 0.6665, 0.6671, 0.5526], ["Si", 0.8327, 0.0, 0.553], ["Si", 0.6654, 0.1654, 0.5531], ["Si", 0.8328, 0.4997, 0.5516], ["Si", 0.9996, 0.8337, 0.552], ["Si", 0.0001, 0.333, 0.5518], ["C", 0.1667, 0.5, 0.5384], ["C", 0.3333, 0.8333, 0.5384], ["C", 0.1667, 1.0, 0.5384], ["C", 0.3333, 0.3333, 0.5384], ["C", 0.5, 0.6667, 0.5384], ["C", 0.5, 0.1667, 0.5384], ["C", 0.6667, 0.5, 0.5384], ["C", 0.8333, 0.8333, 0.5384], ["C", 0.6667, 1.0, 0.5384], ["C", 0.8333, 0.3333, 0.5384], ["C", 0.0, 0.6667, 0.5384], ["C", 0.0, 0.1667, 0.5384], ["Si", 0.1667, 0.5, 0.4964], ["Si", 0.3333, 0.8333, 0.4964], ["Si", 0.1667, 1.0, 0.4964], ["Si", 0.3333, 0.3333, 0.4964], ["Si", 0.5, 0.6667, 0.4964], ["Si", 0.5, 0.1667, 0.4964], ["Si", 0.6667, 0.5, 0.4964], ["Si", 0.8333, 0.8333, 0.4964], ["Si", 0.6667, 1.0, 0.4964], ["Si", 0.8333, 0.3333, 0.4964], ["Si", 0.0, 0.6667, 0.4964], ["Si", 0.0, 0.1667, 0.4964], ["C", 0.1667, 0.6667, 0.4824], ["C", 0.3333, 0.0, 0.4824], ["C", 0.1667, 0.1667, 0.4824], ["C", 0.3333, 0.5, 0.4824], ["C", 0.5, 0.8333, 0.4824], ["C", 0.5, 0.3333, 0.4824], ["C", 0.6667, 0.6667, 0.4824], ["C", 0.8333, 0.0, 0.4824], ["C", 0.6667, 0.1667, 0.4824], ["C", 0.8333, 0.5, 0.4824], ["C", 0.0, 0.8333, 0.4824], ["C", 0.0, 0.3333, 0.4824], ["Si", 0.1667, 0.6667, 0.4405], ["Si", 0.3333, 0.0, 0.4405], ["Si", 0.1667, 0.1667, 0.4405], ["Si", 0.3333, 0.5, 0.4405], ["Si", 0.5, 0.8333, 0.4405], ["Si", 0.5, 0.3333, 0.4405], ["Si", 0.6667, 0.6667, 0.4405], ["Si", 0.8333, 0.0, 0.4405], ["Si", 0.6667, 0.1667, 0.4405], ["Si", 0.8333, 0.5, 0.4405], ["Si", 0.0, 0.8333, 0.4405], ["Si", 0.0, 0.3333, 0.4405], ["C", 1.0, 0.5, 0.4267], ["C", 0.1667, 0.8333, 0.4267], ["C", 0.0, 0.0, 0.4267], ["C", 0.1667, 0.3333, 0.4267], ["C", 0.3333, 0.6667, 0.4267], ["C", 0.3333, 0.1667, 0.4267], ["C", 0.5, 0.5, 0.4267], ["C", 0.6667, 0.8333, 0.4267], ["C", 0.5, 1.0, 0.4267], ["C", 0.6667, 0.3333, 0.4267], ["C", 0.8333, 0.6667, 0.4267], ["C", 0.8333, 0.1667, 0.4267], ["Si", 1.0, 0.5, 0.3846], ["Si", 0.1667, 0.8333, 0.3846], ["Si", 0.0, 0.0, 0.3846], ["Si", 0.1667, 0.3333, 0.3846], ["Si", 0.3333, 0.6667, 0.3846], ["Si", 0.3333, 0.1667, 0.3846], ["Si", 0.5, 0.5, 0.3846], ["Si", 0.6667, 0.8333, 0.3846], ["Si", 0.5, 1.0, 0.3846], ["Si", 0.6667, 0.3333, 0.3846], ["Si", 0.8333, 0.6667, 0.3846], ["Si", 0.8333, 0.1667, 0.3846], ["C", 0.1667, 0.6667, 0.3706], ["C", 0.3333, 0.0, 0.3706], ["C", 0.1667, 0.1667, 0.3706], ["C", 0.3333, 0.5, 0.3706], ["C", 0.5, 0.8333, 0.3706], ["C", 0.5, 0.3333, 0.3706], ["C", 0.6667, 0.6667, 0.3706], ["C", 0.8333, 0.0, 0.3706], ["C", 0.6667, 0.1667, 0.3706], ["C", 0.8333, 0.5, 0.3706], ["C", 0.0, 0.8333, 0.3706], ["C", 0.0, 0.3333, 0.3706], ["H", 0.1667, 0.6667, 0.3469], ["H", 0.3333, 0.0, 0.3469], ["H", 0.1667, 0.1667, 0.3469], ["H", 0.3333, 0.5, 0.3469], ["H", 0.5, 0.8333, 0.3469], ["H", 0.5, 0.3333, 0.3469], ["H", 0.6667, 0.6667, 0.3469], ["H", 0.8333, 0.0, 0.3469], ["H", 0.6667, 0.1667, 0.3469], ["H", 0.8333, 0.5, 0.3469], ["H", 0.0, 0.8333, 0.3469], ["H", 0.0, 0.3333, 0.3469], ["Si", 0.0032, 0.5072, 0.9994], ["Si", 0.1678, 0.8367, 0.0014], ["Si", 0.0028, 0.0041, 0.9982], ["Si", 0.1673, 0.3406, 0.9968], ["Si", 0.3317, 0.6719, 0.0003], ["Si", 0.3332, 0.17, 0.001], ["Si", 0.4996, 0.502, 0.0026], ["Si", 0.6668, 0.8364, 0.0037], ["Si", 0.5003, 0.0067, 0.0012], ["Si", 0.6634, 0.3329, 0.0], ["Si", 0.83, 0.6706, 0.9997], ["Si", 0.8301, 0.1671, 0.9979], ["C", 0.1668, 0.67, 0.0155], ["C", 0.3326, 0.0033, 0.0149], ["C", 0.1669, 0.173, 0.0124], ["C", 0.3318, 0.5038, 0.0133], ["C", 0.499, 0.838, 0.014], ["C", 0.4995, 0.3355, 0.015], ["C", 0.6665, 0.669, 0.0161], ["C", 0.836, 0.0037, 0.0137], ["C", 0.6675, 0.1699, 0.0146], ["C", 0.8322, 0.5027, 0.012], ["C", 0.999, 0.8356, 0.0131], ["C", 0.9994, 0.3364, 0.0118], ["Si", 0.1666, 0.6669, 0.0565], ["Si", 0.3333, 0.0005, 0.0564], ["Si", 0.1664, 0.1682, 0.0552], ["Si", 0.3321, 0.5001, 0.0557], ["Si", 0.4993, 0.8342, 0.0563], ["Si", 0.5, 0.3333, 0.0564], ["Si", 0.6671, 0.6669, 0.057], ["Si", 0.8346, 0.0012, 0.0557], ["Si", 0.6672, 0.1674, 0.056], ["Si", 0.8332, 0.5003, 0.0553], ["Si", 0.9995, 0.8338, 0.0556], ["Si", 0.0, 0.3337, 0.0548], ["C", 0.1667, 0.5, 0.0697], ["C", 0.3333, 0.8333, 0.0697], ["C", 0.1667, 1.0, 0.0697], ["C", 0.3333, 0.3333, 0.0697], ["C", 0.5, 0.6667, 0.0697], ["C", 0.5, 0.1667, 0.0697], ["C", 0.6667, 0.5, 0.0697], ["C", 0.8333, 0.8333, 0.0697], ["C", 0.6667, 1.0, 0.0697], ["C", 0.8333, 0.3333, 0.0697], ["C", 0.0, 0.6667, 0.0697], ["C", 0.0, 0.1667, 0.0697], ["Si", 0.1667, 0.5, 0.1118], ["Si", 0.3333, 0.8333, 0.1118], ["Si", 0.1667, 1.0, 0.1118], ["Si", 0.3333, 0.3333, 0.1118], ["Si", 0.5, 0.6667, 0.1118], ["Si", 0.5, 0.1667, 0.1118], ["Si", 0.6667, 0.5, 0.1118], ["Si", 0.8333, 0.8333, 0.1118], ["Si", 0.6667, 1.0, 0.1118], ["Si", 0.8333, 0.3333, 0.1118], ["Si", 0.0, 0.6667, 0.1118], ["Si", 0.0, 0.1667, 0.1118], ["C", 0.1667, 0.6667, 0.1257], ["C", 0.3333, 0.0, 0.1257], ["C", 0.1667, 0.1667, 0.1257], ["C", 0.3333, 0.5, 0.1257], ["C", 0.5, 0.8333, 0.1257], ["C", 0.5, 0.3333, 0.1257], ["C", 0.6667, 0.6667, 0.1257], ["C", 0.8333, 0.0, 0.1257], ["C", 0.6667, 0.1667, 0.1257], ["C", 0.8333, 0.5, 0.1257], ["C", 0.0, 0.8333, 0.1257], ["C", 0.0, 0.3333, 0.1257], ["Si", 0.1667, 0.6667, 0.1676], ["Si", 0.3333, 0.0, 0.1676], ["Si", 0.1667, 0.1667, 0.1676], ["Si", 0.3333, 0.5, 0.1676], ["Si", 0.5, 0.8333, 0.1676], ["Si", 0.5, 0.3333, 0.1676], ["Si", 0.6667, 0.6667, 0.1676], ["Si", 0.8333, 0.0, 0.1676], ["Si", 0.6667, 0.1667, 0.1676], ["Si", 0.8333, 0.5, 0.1676], ["Si", 0.0, 0.8333, 0.1676], ["Si", 0.0, 0.3333, 0.1676], ["C", 1.0, 0.5, 0.1815], ["C", 0.1667, 0.8333, 0.1815], ["C", 0.0, 0.0, 0.1815], ["C", 0.1667, 0.3333, 0.1815], ["C", 0.3333, 0.6667, 0.1815], ["C", 0.3333, 0.1667, 0.1815], ["C", 0.5, 0.5, 0.1815], ["C", 0.6667, 0.8333, 0.1815], ["C", 0.5, 1.0, 0.1815], ["C", 0.6667, 0.3333, 0.1815], ["C", 0.8333, 0.6667, 0.1815], ["C", 0.8333, 0.1667, 0.1815], ["Si", 1.0, 0.5, 0.2235], ["Si", 0.1667, 0.8333, 0.2235], ["Si", 0.0, 0.0, 0.2235], ["Si", 0.1667, 0.3333, 0.2235], ["Si", 0.3333, 0.6667, 0.2235], ["Si", 0.3333, 0.1667, 0.2235], ["Si", 0.5, 0.5, 0.2235], ["Si", 0.6667, 0.8333, 0.2235], ["Si", 0.5, 1.0, 0.2235], ["Si", 0.6667, 0.3333, 0.2235], ["Si", 0.8333, 0.6667, 0.2235], ["Si", 0.8333, 0.1667, 0.2235], ["C", 0.1667, 0.6667, 0.2375], ["C", 0.3333, 0.0, 0.2375], ["C", 0.1667, 0.1667, 0.2375], ["C", 0.3333, 0.5, 0.2375], ["C", 0.5, 0.8333, 0.2375], ["C", 0.5, 0.3333, 0.2375], ["C", 0.6667, 0.6667, 0.2375], ["C", 0.8333, 0.0, 0.2375], ["C", 0.6667, 0.1667, 0.2375], ["C", 0.8333, 0.5, 0.2375], ["C", 0.0, 0.8333, 0.2375], ["C", 0.0, 0.3333, 0.2375], ["H", 0.1667, 0.6667, 0.2612], ["H", 0.3333, 0.0, 0.2612], ["H", 0.1667, 0.1667, 0.2612], ["H", 0.3333, 0.5, 0.2612], ["H", 0.5, 0.8333, 0.2612], ["H", 0.5, 0.3333, 0.2612], ["H", 0.6667, 0.6667, 0.2612], ["H", 0.8333, 0.0, 0.2612], ["H", 0.6667, 0.1667, 0.2612], ["H", 0.8333, 0.5, 0.2612], ["H", 0.0, 0.8333, 0.2612], ["H", 0.0, 0.3333, 0.2612], ["O", 0.6524, 0.017, 0.6974], ["Y", 0.1188, 0.8663, 0.8682], ["O", 0.8583, 0.2029, 0.6447], ["Si", 0.6875, 0.5032, 0.659], ["O", 0.7985, 0.9555, 0.7378], ["Si", 0.9946, 0.3525, 0.6576], ["O", 0.6241, 0.1672, 0.8698], ["O", 0.2409, 0.768, 0.6909], ["O", 0.7455, 0.4468, 0.8538], ["O", 0.1678, 0.692, 0.9147], ["O", 0.6985, 0.2455, 0.7236], ["O", 0.0108, 0.3853, 0.6921], ["Y", 0.4013, 0.8566, 0.7779], ["O", 0.7574, 0.0136, 0.8082], ["O", 0.3394, 0.1663, 0.6444], ["O", 0.5959, 0.6745, 0.9201], ["Y", 0.6837, 0.9782, 0.9306], ["Y", 0.0108, 0.725, 0.6869], ["O", 0.5167, 0.5196, 0.9665], ["O", 0.32, 0.048, 0.7897], ["O", 0.316, 0.6821, 0.9638], ["O", 0.8671, 0.2515, 0.7721], ["O", 0.3394, 0.9936, 0.8681], ["O", 0.5234, 0.2539, 0.8242], ["O", 0.6897, 0.8792, 0.8642], ["O", 0.8965, 0.8547, 0.6909], ["O", 0.0902, 0.4232, 0.9064], ["O", 0.8119, 0.696, 0.8725], ["Si", 0.0587, 0.5495, 0.8946], ["O", 0.0966, 0.1828, 0.9157], ["O", 0.655, 0.6179, 0.7499], ["O", 0.5409, 0.3091, 0.7665], ["O", 0.0291, 0.1521, 0.6936], ["O", 0.1204, 0.3251, 0.7427], ["Si", 0.0129, 0.0115, 0.9257], ["O", 0.5431, 0.5064, 0.6461], ["O", 0.4484, 0.6087, 0.7158], ["O", 0.5291, 0.587, 0.8668], ["O", 0.8123, 0.149, 0.9628], ["O", 0.4587, 0.1141, 0.691], ["Si", 0.4875, 0.1877, 0.7904], ["Y", 0.7786, 0.8285, 0.7729], ["O", 0.0101, 0.0107, 0.6438], ["O", 0.5245, 0.7444, 0.7684], ["O", 0.4779, 0.1578, 0.9157], ["O", 0.9961, 0.4934, 0.6421], ["Y", 0.237, 0.3991, 0.7003], ["O", 0.0975, 0.9714, 0.8287], ["Si", 0.754, 0.1596, 0.7964], ["Y", 0.8802, 0.1851, 0.7248], ["Si", 0.4772, 0.0518, 0.8886], ["O", 0.5009, 0.0256, 0.9645], ["O", 0.582, 0.0998, 0.7904], ["Y", 0.0198, 0.4986, 0.812], ["O", 0.6364, 0.3093, 0.9639], ["O", 0.6537, 0.8141, 0.967], ["O", 0.3515, 0.1684, 0.9649], ["Si", 0.6357, 0.8812, 0.8297], ["O", 0.0301, 0.5412, 0.9635], ["O", 0.6753, 0.357, 0.6443], ["O", 0.1593, 0.7118, 0.7832], ["O", 0.5085, 0.9359, 0.9034], ["Si", 0.0201, 0.7136, 0.7684], ["O", 0.0791, 0.5966, 0.8599], ["O", 0.1749, 0.8274, 0.9651], ["O", 0.1636, 0.1741, 0.7848], ["O", 0.7379, 0.5294, 0.6928], ["Si", 0.5627, 0.0864, 0.7132], ["O", 0.1451, 0.3526, 0.6454], ["Si", 0.7685, 0.5294, 0.8849], ["O", 0.3205, 0.6734, 0.644], ["O", 0.3702, 0.4513, 0.7668], ["Si", 0.3356, 0.1472, 0.6807], ["Si", 0.1974, 0.3395, 0.7745], ["O", 0.8954, 0.5238, 0.9031], ["Si", 0.0224, 0.0127, 0.6799], ["O", 0.1709, 0.0049, 0.6874], ["Si", 0.155, 0.0246, 0.7959], ["Si", 0.1744, 0.3496, 0.9239], ["Si", 0.1741, 0.6875, 0.9506], ["Si", 0.6865, 0.7249, 0.8582], ["O", 0.177, 0.3613, 0.9604], ["O", 0.6164, 0.4602, 0.9032], ["O", 0.8312, 0.6468, 0.6432], ["Y", 0.6667, 0.8249, 0.6958], ["O", 0.4484, 0.9516, 0.6449], ["O", 0.7927, 0.2772, 0.8241], ["O", 0.9767, 0.6722, 0.7341], ["O", 0.3513, 0.2889, 0.6957], ["O", 0.1479, 0.4101, 0.8004], ["Si", 0.5052, 0.5252, 0.9005], ["Si", 0.661, 0.2803, 0.8436], ["O", 0.8005, 0.675, 0.9632], ["O", 0.035, 0.8784, 0.7748], ["Si", 0.6501, 0.6684, 0.9531], ["O", 0.4624, 0.9803, 0.7391], ["O", 0.0871, 0.9332, 0.9093], ["Y", 0.7279, 0.4542, 0.7406], ["O", 0.165, 0.8149, 0.6421], ["O", 0.6636, 0.8285, 0.6467], ["O", 0.6836, 0.7506, 0.8218], ["O", 0.8848, 0.5773, 0.7856], ["Si", 0.3044, 0.8072, 0.6586], ["O", 0.3411, 0.4287, 0.9107], ["Si", 0.4908, 0.5981, 0.7502], ["O", 0.4787, 0.8492, 0.8237], ["O", 0.0182, 0.0073, 0.9626], ["O", 0.847, 0.9416, 0.9168], ["Si", 0.4912, 0.1667, 0.9505]]}, "structure_after_r2scan": {"lattice_angstrom": [[9.228, 5.328, 0.0], [-9.228, 5.328, 0.0], [0.0, 0.0, 45.062]], "sites_fractional": [["Si", 0.9993, 0.4994, 0.6058], ["Si", 0.1644, 0.8294, 0.6058], ["Si", 0.0006, 0.0002, 0.6083], ["Si", 0.1651, 0.3339, 0.6086], ["Si", 0.3337, 0.6647, 0.6075], ["Si", 0.3342, 0.1642, 0.6086], ["Si", 0.5078, 0.4995, 0.6094], ["Si", 0.6665, 0.8307, 0.6108], ["Si", 0.4906, 0.9884, 0.6092], ["Si", 0.6663, 0.3311, 0.6078], ["Si", 0.8336, 0.6637, 0.6067], ["Si", 0.8346, 0.1673, 0.6085], ["C", 0.1668, 0.664, 0.5927], ["C", 0.3313, 0.9979, 0.5937], ["C", 0.168, 0.1679, 0.5952], ["C", 0.3369, 0.4979, 0.5963], ["C", 0.5009, 0.8301, 0.5943], ["C", 0.4999, 0.3311, 0.5943], ["C", 0.6681, 0.6665, 0.5944], ["C", 0.8329, 0.9994, 0.5955], ["C", 0.6623, 0.1606, 0.5965], ["C", 0.8327, 0.4973, 0.5929], ["C", 0.9989, 0.8322, 0.5942], ["C", 0.0002, 0.3324, 0.5931], ["Si", 0.1668, 0.6661, 0.5516], ["Si", 0.3333, 0.9999, 0.5522], ["Si", 0.1669, 0.1673, 0.5528], ["Si", 0.3345, 0.4995, 0.553], ["Si", 0.5006, 0.833, 0.5526], ["Si", 0.4998, 0.3331, 0.5525], ["Si", 0.6666, 0.6668, 0.5526], ["Si", 0.8328, 0.9997, 0.553], ["Si", 0.6653, 0.1649, 0.5531], ["Si", 0.8329, 0.4994, 0.5517], ["Si", 0.9994, 0.8331, 0.5521], ["Si", 0.0001, 0.3328, 0.5518], ["C", 0.1667, 0.5, 0.5384], ["C", 0.3333, 0.8333, 0.5384], ["C", 0.1667, 1.0, 0.5384], ["C", 0.3333, 0.3333, 0.5384], ["C", 0.5, 0.6667, 0.5384], ["C", 0.5, 0.1667, 0.5384], ["C", 0.6667, 0.5, 0.5384], ["C", 0.8333, 0.8333, 0.5384], ["C", 0.6667, 1.0, 0.5384], ["C", 0.8333, 0.3333, 0.5384], ["C", 0.0, 0.6667, 0.5384], ["C", 0.0, 0.1667, 0.5384], ["Si", 0.1667, 0.5, 0.4964], ["Si", 0.3333, 0.8333, 0.4964], ["Si", 0.1667, 1.0, 0.4964], ["Si", 0.3333, 0.3333, 0.4964], ["Si", 0.5, 0.6667, 0.4964], ["Si", 0.5, 0.1667, 0.4964], ["Si", 0.6667, 0.5, 0.4964], ["Si", 0.8333, 0.8333, 0.4964], ["Si", 0.6667, 1.0, 0.4964], ["Si", 0.8333, 0.3333, 0.4964], ["Si", 0.0, 0.6667, 0.4964], ["Si", 0.0, 0.1667, 0.4964], ["C", 0.1667, 0.6667, 0.4824], ["C", 0.3333, 0.0, 0.4824], ["C", 0.1667, 0.1667, 0.4824], ["C", 0.3333, 0.5, 0.4824], ["C", 0.5, 0.8333, 0.4824], ["C", 0.5, 0.3333, 0.4824], ["C", 0.6667, 0.6667, 0.4824], ["C", 0.8333, 0.0, 0.4824], ["C", 0.6667, 0.1667, 0.4824], ["C", 0.8333, 0.5, 0.4824], ["C", 0.0, 0.8333, 0.4824], ["C", 0.0, 0.3333, 0.4824], ["Si", 0.1667, 0.6667, 0.4405], ["Si", 0.3333, 0.0, 0.4405], ["Si", 0.1667, 0.1667, 0.4405], ["Si", 0.3333, 0.5, 0.4405], ["Si", 0.5, 0.8333, 0.4405], ["Si", 0.5, 0.3333, 0.4405], ["Si", 0.6667, 0.6667, 0.4405], ["Si", 0.8333, 0.0, 0.4405], ["Si", 0.6667, 0.1667, 0.4405], ["Si", 0.8333, 0.5, 0.4405], ["Si", 0.0, 0.8333, 0.4405], ["Si", 0.0, 0.3333, 0.4405], ["C", 1.0, 0.5, 0.4267], ["C", 0.1667, 0.8333, 0.4267], ["C", 0.0, 0.0, 0.4267], ["C", 0.1667, 0.3333, 0.4267], ["C", 0.3333, 0.6667, 0.4267], ["C", 0.3333, 0.1667, 0.4267], ["C", 0.5, 0.5, 0.4267], ["C", 0.6667, 0.8333, 0.4267], ["C", 0.5, 1.0, 0.4267], ["C", 0.6667, 0.3333, 0.4267], ["C", 0.8333, 0.6667, 0.4267], ["C", 0.8333, 0.1667, 0.4267], ["Si", 1.0, 0.5, 0.3846], ["Si", 0.1667, 0.8333, 0.3846], ["Si", 0.0, 0.0, 0.3846], ["Si", 0.1667, 0.3333, 0.3846], ["Si", 0.3333, 0.6667, 0.3846], ["Si", 0.3333, 0.1667, 0.3846], ["Si", 0.5, 0.5, 0.3846], ["Si", 0.6667, 0.8333, 0.3846], ["Si", 0.5, 1.0, 0.3846], ["Si", 0.6667, 0.3333, 0.3846], ["Si", 0.8333, 0.6667, 0.3846], ["Si", 0.8333, 0.1667, 0.3846], ["C", 0.1667, 0.6667, 0.3706], ["C", 0.3333, 0.0, 0.3706], ["C", 0.1667, 0.1667, 0.3706], ["C", 0.3333, 0.5, 0.3706], ["C", 0.5, 0.8333, 0.3706], ["C", 0.5, 0.3333, 0.3706], ["C", 0.6667, 0.6667, 0.3706], ["C", 0.8333, 0.0, 0.3706], ["C", 0.6667, 0.1667, 0.3706], ["C", 0.8333, 0.5, 0.3706], ["C", 0.0, 0.8333, 0.3706], ["C", 0.0, 0.3333, 0.3706], ["H", 0.1667, 0.6667, 0.3469], ["H", 0.3333, 0.0, 0.3469], ["H", 0.1667, 0.1667, 0.3469], ["H", 0.3333, 0.5, 0.3469], ["H", 0.5, 0.8333, 0.3469], ["H", 0.5, 0.3333, 0.3469], ["H", 0.6667, 0.6667, 0.3469], ["H", 0.8333, 0.0, 0.3469], ["H", 0.6667, 0.1667, 0.3469], ["H", 0.8333, 0.5, 0.3469], ["H", 0.0, 0.8333, 0.3469], ["H", 0.0, 0.3333, 0.3469], ["Si", 0.0023, 0.5045, 0.9994], ["Si", 0.1671, 0.8342, 0.0009], ["Si", 0.0024, 0.0019, 0.9981], ["Si", 0.1673, 0.3381, 0.9972], ["Si", 0.3309, 0.6695, 0.0001], ["Si", 0.3329, 0.168, 0.0007], ["Si", 0.4995, 0.5011, 0.0022], ["Si", 0.6669, 0.835, 0.0032], ["Si", 0.5001, 0.0047, 0.0011], ["Si", 0.6628, 0.331, 0.9998], ["Si", 0.8307, 0.6691, 0.9998], ["Si", 0.8306, 0.1662, 0.9981], ["C", 0.1663, 0.6681, 0.0153], ["C", 0.3318, 0.0011, 0.0146], ["C", 0.1666, 0.1707, 0.0123], ["C", 0.332, 0.5023, 0.0132], ["C", 0.4989, 0.8361, 0.0137], ["C", 0.4991, 0.3345, 0.0147], ["C", 0.6665, 0.668, 0.0159], ["C", 0.8358, 0.0019, 0.0135], ["C", 0.6674, 0.1686, 0.0146], ["C", 0.8318, 0.5008, 0.0119], ["C", 0.9994, 0.8343, 0.013], ["C", 0.9998, 0.335, 0.0119], ["Si", 0.1666, 0.6666, 0.0563], ["Si", 0.3329, 0.0, 0.0562], ["Si", 0.1664, 0.1677, 0.0551], ["Si", 0.3322, 0.4999, 0.0556], ["Si", 0.4993, 0.8339, 0.056], ["Si", 0.4998, 0.3332, 0.0562], ["Si", 0.6671, 0.6668, 0.0568], ["Si", 0.8345, 0.0008, 0.0555], ["Si", 0.6671, 0.1672, 0.0559], ["Si", 0.833, 0.4998, 0.0552], ["Si", 0.9996, 0.8334, 0.0554], ["Si", 0.0, 0.3335, 0.0548], ["C", 0.1667, 0.5, 0.0697], ["C", 0.3333, 0.8333, 0.0697], ["C", 0.1667, 1.0, 0.0697], ["C", 0.3333, 0.3333, 0.0697], ["C", 0.5, 0.6667, 0.0697], ["C", 0.5, 0.1667, 0.0697], ["C", 0.6667, 0.5, 0.0697], ["C", 0.8333, 0.8333, 0.0697], ["C", 0.6667, 1.0, 0.0697], ["C", 0.8333, 0.3333, 0.0697], ["C", 0.0, 0.6667, 0.0697], ["C", 0.0, 0.1667, 0.0697], ["Si", 0.1667, 0.5, 0.1118], ["Si", 0.3333, 0.8333, 0.1118], ["Si", 0.1667, 1.0, 0.1118], ["Si", 0.3333, 0.3333, 0.1118], ["Si", 0.5, 0.6667, 0.1118], ["Si", 0.5, 0.1667, 0.1118], ["Si", 0.6667, 0.5, 0.1118], ["Si", 0.8333, 0.8333, 0.1118], ["Si", 0.6667, 1.0, 0.1118], ["Si", 0.8333, 0.3333, 0.1118], ["Si", 0.0, 0.6667, 0.1118], ["Si", 0.0, 0.1667, 0.1118], ["C", 0.1667, 0.6667, 0.1257], ["C", 0.3333, 0.0, 0.1257], ["C", 0.1667, 0.1667, 0.1257], ["C", 0.3333, 0.5, 0.1257], ["C", 0.5, 0.8333, 0.1257], ["C", 0.5, 0.3333, 0.1257], ["C", 0.6667, 0.6667, 0.1257], ["C", 0.8333, 0.0, 0.1257], ["C", 0.6667, 0.1667, 0.1257], ["C", 0.8333, 0.5, 0.1257], ["C", 0.0, 0.8333, 0.1257], ["C", 0.0, 0.3333, 0.1257], ["Si", 0.1667, 0.6667, 0.1676], ["Si", 0.3333, 0.0, 0.1676], ["Si", 0.1667, 0.1667, 0.1676], ["Si", 0.3333, 0.5, 0.1676], ["Si", 0.5, 0.8333, 0.1676], ["Si", 0.5, 0.3333, 0.1676], ["Si", 0.6667, 0.6667, 0.1676], ["Si", 0.8333, 0.0, 0.1676], ["Si", 0.6667, 0.1667, 0.1676], ["Si", 0.8333, 0.5, 0.1676], ["Si", 0.0, 0.8333, 0.1676], ["Si", 0.0, 0.3333, 0.1676], ["C", 1.0, 0.5, 0.1815], ["C", 0.1667, 0.8333, 0.1815], ["C", 0.0, 0.0, 0.1815], ["C", 0.1667, 0.3333, 0.1815], ["C", 0.3333, 0.6667, 0.1815], ["C", 0.3333, 0.1667, 0.1815], ["C", 0.5, 0.5, 0.1815], ["C", 0.6667, 0.8333, 0.1815], ["C", 0.5, 1.0, 0.1815], ["C", 0.6667, 0.3333, 0.1815], ["C", 0.8333, 0.6667, 0.1815], ["C", 0.8333, 0.1667, 0.1815], ["Si", 1.0, 0.5, 0.2235], ["Si", 0.1667, 0.8333, 0.2235], ["Si", 0.0, 0.0, 0.2235], ["Si", 0.1667, 0.3333, 0.2235], ["Si", 0.3333, 0.6667, 0.2235], ["Si", 0.3333, 0.1667, 0.2235], ["Si", 0.5, 0.5, 0.2235], ["Si", 0.6667, 0.8333, 0.2235], ["Si", 0.5, 1.0, 0.2235], ["Si", 0.6667, 0.3333, 0.2235], ["Si", 0.8333, 0.6667, 0.2235], ["Si", 0.8333, 0.1667, 0.2235], ["C", 0.1667, 0.6667, 0.2375], ["C", 0.3333, 0.0, 0.2375], ["C", 0.1667, 0.1667, 0.2375], ["C", 0.3333, 0.5, 0.2375], ["C", 0.5, 0.8333, 0.2375], ["C", 0.5, 0.3333, 0.2375], ["C", 0.6667, 0.6667, 0.2375], ["C", 0.8333, 0.0, 0.2375], ["C", 0.6667, 0.1667, 0.2375], ["C", 0.8333, 0.5, 0.2375], ["C", 0.0, 0.8333, 0.2375], ["C", 0.0, 0.3333, 0.2375], ["H", 0.1667, 0.6667, 0.2612], ["H", 0.3333, 0.0, 0.2612], ["H", 0.1667, 0.1667, 0.2612], ["H", 0.3333, 0.5, 0.2612], ["H", 0.5, 0.8333, 0.2612], ["H", 0.5, 0.3333, 0.2612], ["H", 0.6667, 0.6667, 0.2612], ["H", 0.8333, 0.0, 0.2612], ["H", 0.6667, 0.1667, 0.2612], ["H", 0.8333, 0.5, 0.2612], ["H", 0.0, 0.8333, 0.2612], ["H", 0.0, 0.3333, 0.2612], ["O", 0.6544, 0.0072, 0.696], ["Y", 0.1178, 0.8524, 0.8688], ["O", 0.8583, 0.1999, 0.6446], ["Si", 0.6849, 0.497, 0.6589], ["O", 0.7977, 0.9437, 0.7379], ["Si", 0.9949, 0.3479, 0.6578], ["O", 0.6238, 0.1518, 0.8702], ["O", 0.2415, 0.7617, 0.6907], ["O", 0.7387, 0.4299, 0.8537], ["O", 0.1628, 0.6794, 0.9142], ["O", 0.6996, 0.2313, 0.7234], ["O", 0.0108, 0.3765, 0.6925], ["Y", 0.4047, 0.8411, 0.7769], ["O", 0.7644, 0.0031, 0.8068], ["O", 0.3409, 0.161, 0.6444], ["O", 0.6089, 0.6734, 0.9191], ["Y", 0.6899, 0.9822, 0.9308], ["Y", 0.0096, 0.7121, 0.6861], ["O", 0.5183, 0.5207, 0.9661], ["O", 0.3232, 0.0295, 0.7887], ["O", 0.3137, 0.6771, 0.9635], ["O", 0.873, 0.2488, 0.7726], ["O", 0.3382, 0.9801, 0.8686], ["O", 0.5232, 0.2328, 0.8236], ["O", 0.6968, 0.8701, 0.8631], ["O", 0.8975, 0.8445, 0.6908], ["O", 0.0891, 0.4091, 0.9071], ["O", 0.8148, 0.6824, 0.8715], ["Si", 0.0574, 0.5337, 0.8943], ["O", 0.1187, 0.1794, 0.916], ["O", 0.656, 0.6023, 0.7492], ["O", 0.5411, 0.294, 0.766], ["O", 0.0281, 0.1413, 0.6934], ["O", 0.1188, 0.3058, 0.7428], ["Si", 0.0178, 0.0084, 0.9256], ["O", 0.5417, 0.5024, 0.646], ["O", 0.4496, 0.5962, 0.7151], ["O", 0.5327, 0.5791, 0.8664], ["O", 0.8161, 0.1506, 0.9629], ["O", 0.4601, 0.1054, 0.6908], ["Si", 0.4898, 0.1711, 0.7896], ["Y", 0.7812, 0.8125, 0.7719], ["O", 0.0095, 0.0025, 0.6438], ["O", 0.5255, 0.7269, 0.7679], ["O", 0.4792, 0.1486, 0.9155], ["O", 0.9966, 0.4898, 0.6426], ["Y", 0.2364, 0.3873, 0.7007], ["O", 0.0999, 0.9499, 0.8276], ["Si", 0.7577, 0.1486, 0.7961], ["Y", 0.8816, 0.1731, 0.725], ["Si", 0.4759, 0.0378, 0.8891], ["O", 0.5006, 0.0227, 0.9644], ["O", 0.5873, 0.087, 0.7885], ["Y", 0.0235, 0.4783, 0.8112], ["O", 0.6349, 0.3065, 0.9636], ["O", 0.6563, 0.8133, 0.9663], ["O", 0.3512, 0.1652, 0.9645], ["Si", 0.6429, 0.8715, 0.8287], ["O", 0.0278, 0.5354, 0.9634], ["O", 0.6738, 0.3523, 0.644], ["O", 0.1627, 0.6917, 0.7815], ["O", 0.5072, 0.9221, 0.904], ["Si", 0.0231, 0.6949, 0.7676], ["O", 0.0774, 0.5743, 0.8593], ["O", 0.1727, 0.8214, 0.9645], ["O", 0.167, 0.1552, 0.784], ["O", 0.7347, 0.5189, 0.6927], ["Si", 0.5637, 0.0738, 0.7124], ["O", 0.145, 0.3481, 0.6455], ["Si", 0.7674, 0.5153, 0.8845], ["O", 0.3208, 0.6704, 0.6438], ["O", 0.371, 0.4325, 0.7649], ["Si", 0.3369, 0.139, 0.6804], ["Si", 0.2001, 0.3202, 0.774], ["O", 0.8932, 0.5066, 0.9023], ["Si", 0.0233, 0.0025, 0.6797], ["O", 0.1727, 0.9968, 0.687], ["Si", 0.1584, 0.0053, 0.7951], ["Si", 0.1812, 0.3443, 0.9246], ["Si", 0.1711, 0.6806, 0.9502], ["Si", 0.6907, 0.7145, 0.8575], ["O", 0.1786, 0.3561, 0.9608], ["O", 0.617, 0.4513, 0.9032], ["O", 0.829, 0.6413, 0.6434], ["Y", 0.6661, 0.8138, 0.6947], ["O", 0.4474, 0.948, 0.6446], ["O", 0.7916, 0.2597, 0.8246], ["O", 0.9774, 0.6546, 0.7333], ["O", 0.353, 0.2801, 0.6958], ["O", 0.1541, 0.3916, 0.8003], ["Si", 0.511, 0.5222, 0.9005], ["Si", 0.6596, 0.2632, 0.8437], ["O", 0.803, 0.6734, 0.9632], ["O", 0.0395, 0.8604, 0.7737], ["Si", 0.654, 0.6676, 0.9529], ["O", 0.4643, 0.9642, 0.7379], ["O", 0.0807, 0.9185, 0.9095], ["Y", 0.7293, 0.4394, 0.7403], ["O", 0.1647, 0.8105, 0.6421], ["O", 0.6636, 0.8233, 0.6463], ["O", 0.6884, 0.7388, 0.8209], ["O", 0.8883, 0.56, 0.785], ["Si", 0.3049, 0.8036, 0.6584], ["O", 0.3478, 0.4334, 0.9115], ["Si", 0.492, 0.5821, 0.7494], ["O", 0.4867, 0.8411, 0.8225], ["O", 0.0166, 0.002, 0.9625], ["O", 0.8555, 0.9546, 0.9155], ["Si", 0.4909, 0.163, 0.9504]]}, "definitions": "The barrier for holes is the channel's valence edge less the insulator's, and that for electrons is the insulator's conduction edge less the channel's. By our own rule, the glass's valence edge passes over one filled level for every 20 anions, which in oxides usually puts it 0.2 to 0.7 eV under the highest, and with nitrogen can put it further. Its conduction edge passes over up to as many empty levels that are spread over fewer than ten atoms.", "run_times": ["r²SCAN and HSE06 on the channel's crystal (8 atoms): 8 s on 16 vCPUs (Intel Xeon).", "melt, quench and vibrations of the glass with PET-MAD, 6 runs (114 atoms): 1,018 to 1,078 s each on 4 vCPUs (Intel Xeon).", "r²SCAN relaxation of the glass in the DFT code, 6 runs (114 atoms): 362 to 572 s each on 16 vCPUs (AMD EPYC, Intel Xeon).", "levels of the glass in the DFT code, once with HSE06 and twice with dielectric-dependent PBE0, 6 runs (114 atoms): 192 to 746 s each on 16 vCPUs (AMD EPYC, Intel Xeon).", "melt and quench of the insulator on the channel with PET-MAD, 10 runs (277 atoms): 970 to 1,846 s each on 16 vCPUs (AMD EPYC, Intel Xeon).", "r²SCAN relaxation of the stack in the DFT code, 10 runs (373 atoms): 137 to 242 s each on 16 vCPUs (AMD EPYC, Intel Xeon)."]}